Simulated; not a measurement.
{"material": "amorphous SiO₂/largely crystalline HfO₂ with an oxide layer of 75% Lu and 25% Sr", "family": "dipole layers between amorphous silica and largely crystalline hafnia", "design": {"dopant": "Lu", "codopant": "Sr", "share": 25}, "added_cations_1e14_per_cm2": {"Lu": 5.44, "Sr": 1.81}, "method": "Learned potentials made this structure. NEP89 quenched the two films, and PET-MAD relaxed them, and then, with every mass set to 25 u, melted the middle of the stack at 5000 K, held it at 3200 K for 4.5 ps, cooled it to 1400 K in 9 ps and then to 100 K, and relaxed it. r²SCAN at 500 eV (PAW, Γ point, dipole correction) then relaxed it for up to 12 steps, towards 0.12 eV/Å. Atoms tagged 0 stayed where the potentials put them, and those tagged 2 moved as one body. The undoped stacks' and crystalline oxides' values were calculated beforehand in the DFT code, with the same PAW files. A threshold shift is the vacuum step of a blank, which is the same stack with a layer of HfO₂, less this stack's.", "check_against_measurements": "This method missed its check: for six elements, differences between mean shifts were 0.32 V off, where 0.25 was allowed and predicting no change gives 0.44. That supports a large change's direction, and not its size. The other quantities are unchecked. No measured shift was compared for Lu. Measured with Sr alone, in other stacks: the most negative of five caps of unknown dose (Kirsch et al., Applied Physics Letters, 2008), whose shifts were 0.25 to 0.6 V in size (Sivasubramani et al., VLSI Symposium 2007).", "limits": "There is no silicon channel, gate metal or fixed charge, and the layer was put at the interface by hand. The potentials have no explicit long-range electrostatics. PET-MAD's energies favour large dipoles more than r²SCAN's do, so it probably exaggerates differences between layers. The slab's free faces can set its gap. The melt's height is fixed by an assumed volume for each oxide, which the added thickness mostly repeats.", "note": "This is one small glass. Its step scatters from glass to glass by 0.6 to 1.2 V, depending on the layer, so only the mean of many is a prediction. A state's shares are as the DFT code divides it among the atoms, and another division would give other shares.", "zero_of_the_shifts": "The blank only adds HfO₂ to HfO₂, which should shift nothing, yet its vacuum step lies 0.26 ± 0.05 V from that of the stack with no layer, for an unknown cause. So the zero of these shifts is unsure by about that much, and those from the blank were mostly more negative than the measured ones.", "threshold_shift_of_all_cells_V": {"mean": -0.418, "standard_error": 0.079, "cells": 126, "mean_from_the_stack_with_no_layer": -0.154}, "r2SCAN": {"vacuum_step_hafnia_less_silica_eV": -1.358, "slab_gap_eV": 4.073, "highest_filled_state_shares": {"Si": 0.0, "O": 0.93, "Hf": 0.03, "Lu": 0.03, "Sr": 0.0}, "lowest_empty_state_shares": {"Si": 0.0, "O": 0.4, "Hf": 0.6, "Lu": 0.0, "Sr": 0.0}, "threshold_shift_V": -0.507, "largest_force_left_eV_per_angstrom": 0.119, "dopants": {"Lu": {"effective_coordination_number": 5.04, "oxygen_bond_angstrom": 2.181, "share_of_its_oxygens_on_Si": 0.54, "share_of_its_oxygens_on_Hf": 0.62}, "Sr": {"effective_coordination_number": 5.2, "oxygen_bond_angstrom": 2.648, "share_of_its_oxygens_on_Si": 0.42, "share_of_its_oxygens_on_Hf": 0.58}}, "Si_O_Si_bridges": 41, "oxygens_on_one_Si": 14, "O_O_bonds": 0}, "structure_from_the_learned_potentials": {"cell_angstrom": [10.5, 10.5, 29.0], "elements": "Si O O O O Si O Si O O O O O O O O Si O O O O Si Si O Si Si Si Si O O O O O O O O O Si O O O Si Si O O O Si O Si Si Si Si O O Si O O O O O O O Si Si O O Si Si O Si O O O O O O O Hf O O O O O O Hf Hf Hf Hf Hf Hf Hf O O Hf Hf Hf Hf Hf Hf Hf Hf Hf Hf O O O O O Hf O O O Hf O O Hf O O O O O O O O O O O O O Hf O O Hf O O O O O Hf O O O O O O O Lu O O Lu O O O O Lu O Lu Lu Sr Lu O Sr O", "tags": "0000011001100101111111111000100010000001101111100111010010010100111111102211121211121211122221211111122122122111212211122212221222112222111221121111111111111111111", "positions_angstrom": [[9.438, 1.567, 7.311], [3.667, 6.087, 7.47], [10.252, 8.343, 5.691], [7.912, 2.169, 7.464], [0.241, 3.894, 8.592], [1.021, 7.738, 11.83], [4.502, 4.71, 11.553], [0.986, 3.529, 7.219], [6.335, 0.138, 7.225], [5.133, 6.434, 13.879], [6.647, 0.09, 10.934], [3.45, 8.221, 8.994], [4.907, 9.695, 5.334], [1.437, 2.205, 10.413], [9.073, 8.654, 8.19], [8.025, 4.8, 12.77], [8.151, 5.426, 14.301], [7.404, 2.469, 11.59], [0.226, 6.675, 12.73], [4.844, 1.83, 15.784], [2.054, 0.099, 19.067], [7.328, 9.19, 11.443], [8.505, 3.64, 11.756], [0.724, 4.896, 10.709], [10.008, 4.891, 9.585], [6.342, 1.71, 7.581], [2.511, 9.424, 8.404], [1.383, 8.343, 5.894], [8.138, 7.027, 14.448], [2.467, 2.821, 7.341], [5.47, 8.047, 7.274], [5.261, 2.635, 6.765], [4.434, 4.844, 16.172], [9.355, 0.16, 6.53], [1.267, 4.969, 6.545], [10.402, 2.577, 6.455], [9.43, 6.233, 8.931], [3.481, 10.419, 5.745], [10.253, 1.352, 8.705], [1.756, 10.28, 9.543], [5.269, 6.626, 9.55], [2.72, 5.62, 6.224], [4.02, 3.405, 12.255], [8.722, 4.186, 10.255], [6.032, 1.928, 9.197], [6.134, 8.367, 12.169], [1.007, 3.413, 11.35], [7.583, 8.795, 5.945], [6.082, 9.27, 6.41], [6.188, 1.66, 10.796], [3.517, 2.305, 14.926], [9.328, 7.771, 9.509], [2.229, 6.995, 5.46], [10.209, 0.464, 11.205], [9.071, 9.065, 6.601], [2.196, 9.582, 5.175], [0.843, 9.182, 12.671], [1.453, 8.596, 7.5], [3.56, 4.339, 5.557], [8.017, 8.184, 10.368], [3.37, 10.364, 7.386], [0.19, 7.972, 10.402], [4.518, 7.212, 8.283], [3.714, 2.834, 6.244], [8.539, 9.497, 12.515], [9.505, 4.728, 14.892], [10.014, 10.229, 12.667], [5.456, 5.717, 15.293], [10.095, 3.227, 12.24], [0.639, 0.873, 9.951], [4.767, 2.089, 11.543], [3.457, 1.497, 5.314], [0.169, 9.699, 21.798], [3.673, 1.925, 22.006], [10.449, 9.135, 18.169], [6.906, 1.613, 17.475], [8.529, 0.357, 19.596], [7.172, 0.452, 23.387], [7.224, 4.024, 18.146], [7.168, 9.698, 21.8], [6.513, 9.259, 17.823], [1.416, 5.646, 19.852], [1.988, 3.178, 20.212], [5.42, 6.859, 23.818], [7.194, 5.181, 19.734], [3.671, 0.451, 23.386], [7.193, 1.962, 19.457], [7.259, 9.207, 19.668], [2.025, 8.58, 17.797], [1.92, 8.29, 22.283], [8.921, 3.043, 22.302], [8.918, 4.417, 23.772], [1.921, 1.602, 23.822], [5.802, 0.056, 16.4], [5.42, 8.289, 22.282], [0.034, 10.408, 19.677], [0.113, 3.892, 19.636], [2.237, 5.243, 16.872], [5.284, 7.448, 18.19], [3.316, 5.072, 19.868], [4.093, 10.343, 19.625], [7.169, 5.709, 23.397], [3.67, 5.71, 23.396], [5.295, 8.528, 20.154], [8.919, 6.858, 23.818], [5.419, 9.664, 23.75], [7.277, 9.965, 15.318], [1.918, 4.417, 23.771], [5.421, 3.041, 22.303], [1.671, 9.24, 15.998], [5.184, 5.798, 19.544], [5.727, 3.234, 20.145], [0.17, 5.708, 23.396], [0.656, 4.055, 17.677], [3.668, 4.449, 21.817], [0.171, 0.452, 23.386], [2.448, 2.986, 15.982], [6.863, 4.808, 15.154], [4.004, 9.161, 17.977], [0.169, 4.45, 21.816], [5.42, 4.417, 23.771], [7.17, 4.451, 21.816], [1.61, 8.297, 20.069], [0.17, 1.928, 22.007], [8.923, 9.662, 23.751], [1.919, 6.858, 23.816], [3.363, 3.986, 18.263], [3.67, 7.173, 22.001], [0.169, 7.172, 21.999], [8.92, 8.288, 22.283], [7.192, 7.1, 18.978], [8.746, 3.133, 20.223], [1.922, 3.041, 22.302], [8.921, 1.601, 23.824], [7.17, 7.172, 22.0], [7.172, 1.927, 22.008], [0.091, 1.807, 18.842], [2.806, 1.109, 14.137], [0.035, 7.128, 19.396], [5.423, 1.602, 23.825], [1.921, 9.664, 23.751], [0.827, 6.864, 17.54], [9.102, 8.414, 20.24], [3.665, 9.698, 21.798], [5.811, 7.02, 16.266], [3.278, 6.702, 18.027], [5.233, 3.213, 17.445], [9.281, 5.545, 19.589], [4.205, 3.331, 13.854], [4.617, 6.762, 11.534], [5.971, 0.457, 19.966], [2.247, 3.6, 12.374], [1.994, 5.885, 15.096], [10.11, 0.361, 14.106], [2.14, 2.141, 18.09], [4.175, 1.411, 18.341], [2.644, 9.615, 14.236], [0.792, 5.035, 13.744], [9.58, 8.972, 15.649], [6.336, 8.278, 14.313], [4.629, 9.476, 15.067], [8.96, 3.062, 16.566], [2.621, 7.53, 11.832]]}, "structure_after_r2SCAN": {"cell_angstrom": [10.5, 10.5, 29.0], "elements": "Si O O O O Si O Si O O O O O O O O Si O O O O Si Si O Si Si Si Si O O O O O O O O O Si O O O Si Si O O O Si O Si Si Si Si O O Si O O O O O O O Si Si O O Si Si O Si O O O O O O O Hf O O O O O O Hf Hf Hf Hf Hf Hf Hf O O Hf Hf Hf Hf Hf Hf Hf Hf Hf Hf O O O O O Hf O O O Hf O O Hf O O O O O O O O O O O O O Hf O O Hf O O O O O Hf O O O O O O O Lu O O Lu O O O O Lu O Lu Lu Sr Lu O Sr O", "tags": "0000011001100101111111111000100010000001101111100111010010010100111111102211121211121211122221211111122122122111212211122212221222112222111221121111111111111111111", "positions_angstrom": [[9.438, 1.567, 7.311], [3.667, 6.087, 7.47], [10.252, 8.343, 5.691], [7.912, 2.169, 7.464], [0.241, 3.894, 8.592], [0.847, 7.811, 11.979], [4.135, 4.621, 11.426], [0.986, 3.529, 7.219], [6.335, 0.138, 7.225], [5.06, 6.12, 13.685], [6.419, -0.047, 10.842], [3.45, 8.221, 8.994], [4.907, 9.695, 5.334], [1.457, 2.135, 10.323], [9.073, 8.654, 8.19], [7.992, 4.607, 12.638], [8.089, 4.992, 14.245], [7.306, 2.3, 11.48], [0.175, 6.666, 12.868], [5.034, 1.434, 15.43], [2.143, -0.393, 18.919], [7.182, 9.118, 11.396], [8.412, 3.46, 11.598], [0.593, 4.823, 10.776], [9.938, 4.855, 9.569], [6.342, 1.71, 7.581], [2.511, 9.424, 8.404], [1.383, 8.343, 5.894], [8.179, 6.585, 14.436], [2.467, 2.821, 7.341], [5.47, 8.047, 7.274], [5.261, 2.635, 6.765], [4.373, 4.434, 15.964], [9.355, 0.16, 6.53], [1.267, 4.969, 6.545], [10.402, 2.577, 6.455], [9.43, 6.233, 8.931], [3.481, 10.419, 5.745], [10.253, 1.352, 8.705], [1.728, 10.212, 9.559], [5.241, 6.598, 9.558], [2.72, 5.62, 6.224], [3.832, 3.26, 12.143], [8.626, 4.097, 10.127], [5.972, 1.892, 9.152], [6.059, 8.205, 12.129], [0.909, 3.278, 11.27], [7.583, 8.795, 5.945], [6.082, 9.27, 6.41], [6.048, 1.544, 10.724], [3.626, 1.846, 14.676], [9.286, 7.764, 9.52], [2.229, 6.995, 5.46], [10.164, 0.399, 11.171], [9.071, 9.065, 6.601], [2.196, 9.582, 5.175], [0.501, 9.179, 12.883], [1.453, 8.596, 7.5], [3.56, 4.339, 5.557], [7.945, 8.149, 10.334], [3.37, 10.364, 7.386], [0.103, 7.959, 10.5], [4.518, 7.212, 8.283], [3.714, 2.834, 6.244], [8.357, 9.543, 12.459], [9.413, 4.213, 14.772], [9.794, 10.331, 12.68], [5.359, 5.327, 15.072], [9.972, 2.989, 12.05], [0.612, 0.809, 9.938], [4.618, 2.007, 11.378], [3.457, 1.497, 5.314], [0.224, 9.165, 21.559], [3.728, 1.391, 21.767], [10.522, 8.661, 17.886], [7.051, 1.158, 17.219], [8.584, -0.159, 19.348], [7.226, -0.081, 23.148], [7.226, 3.552, 17.935], [7.222, 9.165, 21.561], [6.474, 8.782, 17.643], [1.461, 5.097, 19.581], [2.027, 2.634, 19.972], [5.474, 6.326, 23.579], [7.252, 4.687, 19.499], [3.726, -0.083, 23.147], [7.26, 1.472, 19.208], [7.321, 8.702, 19.435], [2.065, 8.06, 17.562], [1.975, 7.756, 22.044], [8.975, 2.509, 22.063], [8.973, 3.883, 23.533], [1.976, 1.069, 23.583], [5.912, -0.326, 16.254], [5.475, 7.756, 22.043], [0.088, 9.884, 19.43], [0.154, 3.341, 19.355], [2.272, 4.718, 16.688], [5.306, 6.938, 18.01], [3.375, 4.549, 19.639], [4.182, 9.821, 19.386], [7.224, 5.176, 23.158], [3.724, 5.176, 23.158], [5.352, 8.018, 19.94], [8.974, 6.325, 23.579], [5.473, 9.13, 23.51], [7.443, 9.49, 15.257], [1.973, 3.883, 23.532], [5.476, 2.508, 22.064], [1.791, 8.713, 15.726], [5.233, 5.298, 19.356], [5.767, 2.698, 19.926], [0.224, 5.175, 23.157], [0.748, 3.498, 17.426], [3.723, 3.916, 21.578], [0.226, -0.081, 23.147], [2.566, 2.374, 15.807], [6.726, 4.389, 14.927], [4.005, 8.594, 17.816], [0.224, 3.917, 21.577], [5.474, 3.884, 23.532], [7.225, 3.918, 21.577], [1.63, 7.768, 19.818], [0.225, 1.394, 21.768], [8.978, 9.128, 23.512], [1.974, 6.325, 23.577], [3.461, 3.448, 18.053], [3.725, 6.639, 21.762], [0.224, 6.639, 21.76], [8.975, 7.755, 22.044], [7.242, 6.606, 18.731], [8.815, 2.587, 19.991], [1.977, 2.508, 22.064], [8.976, 1.068, 23.585], [7.224, 6.639, 21.761], [7.227, 1.394, 21.769], [0.153, 1.251, 18.533], [2.976, 0.664, 13.81], [0.08, 6.583, 19.158], [5.478, 1.068, 23.586], [1.976, 9.13, 23.512], [0.851, 6.356, 17.291], [9.172, 7.898, 19.992], [3.72, 9.164, 21.559], [5.776, 6.588, 16.057], [3.302, 6.17, 17.846], [5.327, 2.778, 17.148], [9.333, 5.011, 19.373], [4.151, 3.06, 13.697], [4.473, 6.661, 11.516], [6.035, -0.034, 19.748], [2.08, 3.394, 12.376], [1.967, 5.353, 14.913], [9.775, 0.668, 14.021], [2.253, 1.603, 17.88], [4.322, 0.809, 17.946], [2.871, 9.141, 13.996], [0.614, 4.807, 13.592], [9.78, 8.332, 15.354], [6.428, 7.893, 14.25], [4.755, 9.091, 14.933], [9.247, 2.057, 16.012], [2.494, 7.77, 12.064]]}, "run_times": ["melt and quench of 2 cells with the learned potential PET-MAD, 64 runs (163 atoms): 2,035 to 5,457 s each on 4 vCPUs (AMD EPYC, Intel Xeon).", "r²SCAN relaxation, 127 runs (163 atoms): 138 to 1,285 s each on 16 vCPUs (AMD EPYC, Intel Xeon).", "HSE06 single point, 4 runs (163 atoms): 678 to 1,212 s each on 16 vCPUs (Intel Xeon)."]}